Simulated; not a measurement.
{"formula": "NaNdGa4Se8", "space_group": "Fddd", "property": "refractive index and optical absorption", "method": {"name": "r²SCAN+rVV10 by independent particles, moved to HSE06's gap, without excitons, local fields, phonons or spin–orbit coupling", "program": "our DFT code", "known_error": "We have no test with 4f electrons held in the core, and in our tests on 54 other crystals with direct gaps over 1.2 eV, it missed the refractive index measured below the gap by 3% on average."}, "notes": ["The 4f electrons of Nd are held in the core, so every transition from or to them is missing, and the real crystal can absorb light below these onsets.", "The onsets share the error of HSE06's gap. In our tests on six semiconductors with 4f electrons in the core, HSE06's gap was narrower than the measured one, mostly an edge of absorption, by 0.35 eV on average and by up to 0.6.", "The remaining notes are on the crystal's structure and ground state.", "Nd is calculated as trivalent, with its 4f electrons held in the core, so their moment and levels are left out. Its PAW file is pslibrary's, regenerated with an added f projector that was set by agreement with VASP.", "The gap in r²SCAN+rVV10 is typically 20 to 30% too narrow, by our tests."], "structure": {"origin_choice": 2, "cell": {"a": 12.702, "b": 21.033, "c": 21.042}, "sites": [["Na", "16f", 0.125, 0.3717, 0.125], ["Nd", "8a", 0.125, 0.125, 0.125], ["Nd", "8b", 0.125, 0.125, 0.625], ["Ga", "32h", 0.0844, 0.2506, 0.305], ["Ga", "32h", 0.1241, 0.2525, 0.7601], ["Se", "32h", 0.0024, 0.0024, 0.1577], ["Se", "32h", 0.0026, 0.0875, 0.0017], ["Se", "32h", 0.005, 0.0871, 0.5018], ["Se", "32h", 0.0154, 0.2512, 0.5843]], "relaxed_in": "r²SCAN+rVV10", "starting_structure": "a measured one from the Crystallography Open Database"}, "values": {"refractive_index_at_long_wavelengths": 2.55, "electronic_permittivity": 6.51, "refractive_index_at_589_nm": 2.73, "refractive_index_at_589_nm_by_polarisation": {"along a": 2.88, "along b": 2.64, "along c": 2.68}, "birefringence_at_long_wavelengths": 0.192, "birefringence_at_589_nm": 0.244, "abbe_number": null, "onset_of_direct_absorption_at_1_per_μm_eV": 2.91, "onset_above_band_gap_eV": 0.52, "onset_of_direct_absorption_at_10_per_μm_eV": 3.5, "direct_absorption_at_589_nm_per_μm": 0, "efficiency_of_an_ideal_solar_cell_0.5_μm_thick_by_direct_absorption_percent": 4.9}, "ground_state": {"method": "r²SCAN+rVV10", "program": "our DFT code", "energy_above_hull_meV_per_atom": 1, "magnetic_order_without_4f_moments": "none"}, "notes_on_the_results": {"notes": ["Every transition is moved up by 0.57 eV, which makes the least direct gap 2.39 eV, as in HSE06. That is also its band gap.", "The transition across r²SCAN+rVV10's least direct gap, at Γ, is forbidden or nearly so: its Kane energy 2|p|²/m is under 0.01 eV. The first transition at that point whose mean Kane energy is 1 eV or more lies 0.99 eV higher.", "Direct absorption that is under 1 per μm, but can still matter in a thick piece, begins at the least direct gap of 2.39 eV.", "Some polarisation reaches 1 per μm at 2.86 eV, and at 3.19 eV all of them do, a spread of 0.34 eV. By axis, it is first reached at 2.86 eV along a, 3.08 eV along b and 3.19 eV along c.", "Up to 9 eV, the mean ε₂, smoothed by 0.1 eV, has a peak of 11 at 5.3 eV.", "The mean index rises by 0.1650 from 656 to 486 nm, for an Abbe number of 10.5, which doesn't count, since the crystal absorbs at or near those wavelengths.", "Sunlight (AM1.5G) offers 7.6 mA/cm² above the band gap of 2.39 eV, of which a film 500 nm thick on a mirror, with no reflection at its front, absorbs 2.6. With only the radiative loss of a perfect absorber with that gap, a film's efficiency would be 4.9%."]}, "run_times": {"this_property": ["Our DFT code, HSE06 single point with band energies (56 atoms, 4 k-points, bands at 1 k-point): 7.7 min on 32 vCPUs (Intel Xeon).", "Our DFT code, r²SCAN+rVV10 single point with independent-particle optics (56 atoms, 16 k-points, 8-point k-mesh for the optics, 674 bands, k·p interpolation between the k-points): 8.0 min on 16 vCPUs (Intel Xeon).", "Our DFT code, r²SCAN+rVV10 single point with independent-particle optics (56 atoms, 16 k-points, 1 k-point for the optics, 116 empty bands): 2.0 min on 16 vCPUs (Intel Xeon).", "Together these used 6.8 vCPU-hours."]}}